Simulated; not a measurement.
{"series": "F, at the dangling bond that H154 leaves in a stack of Si₃N₄ on the polar faces of Al₀.₂₅Ga₀.₇₅N, and in stacks of the same bonding, by the channel's share of Al", "what_changes": "the channel's share of Al", "about": "These values are gathered from the members' own records, and the series may have further members that aren't given here. A pair of members is compared in the methods that have both. The methods disagree on it if two put it in opposite orders, each by more than any stated margin, and it's otherwise too close to tell if one is within that margin. Signs are counted likewise. A percentage is null where the mean size is within the margin. Agreement between methods doesn't show that they're right.", "quantities": [{"quantity": "the binding energy against the free atoms or radicals, in eV, with the Fermi level at mid-gap in the material that each member names", "methods_and_checks": [{"for": ["0%: a dangling bond on N, backed by two Si and one Ga, with GaN"], "about": "Plane-wave PAW DFT, with waves that fade out about a cutoff of 510 eV and end at 561, the one k-point (¼, ¼, ¼) and 0.01 eV of Gaussian smearing. The meta-GGA r²SCAN and the screened hybrid HSE06 each relaxed all the atoms, at a fixed lattice. The learned potential PET-MAD proposed the forms. Each defect is in its lowest held charge, and a group such as OH is whole unless a note says otherwise. A layer's band edges are calculated apart, in the same functional on a k-mesh, and lined up by the potential at its inner atoms. They are the bulk material's, and lack a thin layer's confinement, though a monolayer's are those of the lone sheet. A crystal's have r²SCAN's shift from spin–orbit coupling, which nothing else has, and a glass's lie in the tails of its bands. Against 10 measured activation energies of H₂'s reaction with dangling bonds and of the H's loss, with zero-point terms, HSE06 was 0.35 eV off on average (16% of their size). That missed our marks, but beat predicting no change between like cases. The others' mean misses were: HISS 0.36 eV (17%), r²SCAN 0.39 eV (18%). At the Si and Ge of a channel, its barriers counted from H₂ in the gas were on average 0.33 eV too low (21%), and its energies to free an H atom 0.48 eV too high (18%). Some of the measured barriers count from H₂ dissolved in the oxide, which could move that first error by 0.1 eV (6%) either way. Those are all in Si, SiGe, SiC or SiO₂, and no other material's, passivant's or step's energy was checked. r²SCAN's anharmonic X–H stretches were on average 2.6% from 12 measured ones, some of them on free surfaces. That failed our check, as it did no better between like cases than predicting no change. Against 10 measured levels of dangling bonds at Si and SiC under SiO₂, HSE06 was 0.58 eV off on average (28% of the gap). That failed our check, as it did no better between like cases than predicting no change. On Si its +1/0 levels were on average 0.31 eV too low (28%), and its 0/−1 levels 0.13 eV too high (12%). On SiC those of a C adatom over a second-layer C, which may not be the measured centre, were 2.01 eV too high (62%). On the hollow site, which was tried afterwards, its +1/0 level was 0.43 eV too low (13%), and its 0/−1 level 0.92 eV too high (28%). Against 46 measured levels of main-group defects in bulk crystals, placed in the middle of such stacks' channels, HSE06 gave a value for 43, and was 0.13 eV off on average (7% of the gap). That missed our marks, but beat predicting no change between like cases. Against 24 measured levels of transition metals placed likewise, HSE06 was 0.18 eV off on average (13% of the gap). That passed our check. Against 9 measured levels in insulators, which are less surely assigned, HSE06 gave a value for 7, and was 0.54 eV off on average (8% of the insulator's calculated gap), mostly too low. That missed our marks, but beat predicting no change between like cases. Against 36 measured valence offsets at insulators, HSE06 was 0.73 eV off on average (36% of their size), mostly too low. That missed our marks, but beat predicting no change between like cases. HSE06's isotropic hyperfine couplings were a median of 22% from 9 measured ones. That missed our marks, but beat predicting no change between like cases. For Si₃N₄ on the polar faces of GaN, the HSE06 barrier for holes from amorphous Si₃N₄ into GaN, at its (0001) face, is 0.10 eV (23%) over the median of 4 laboratories' measurements, which span 1.6 eV. For Si₃N₄ on the polar faces of GaN, the HSE06 barrier for holes from GaN into amorphous Si₃N₄, at its (000-1) face, is 0.51 eV (11% of the latter layer's calculated gap) under the median of 2 laboratories' measurements. At the nitride's K centre (a dangling bond on Si with three N behind it), HSE06 had the neutral's spin on that Si, as measured, at 6 of 6 sites, and the measured negative U at 2 of 6 sites (with no value at 1). The mean of its two levels was 1.22 eV too low (27% of the gap). This is no independent check. "}, {"for": ["25%: a dangling bond on N, backed by two Si and one Al, with Al₀.₂₅Ga₀.₇₅N"], "about": "Plane-wave PAW DFT, with waves that fade out about a cutoff of 510 eV and end at 561, the one k-point (¼, ¼, ¼) and 0.01 eV of Gaussian smearing. The meta-GGA r²SCAN and the screened hybrid HSE06 each relaxed all the atoms, at a fixed lattice. The learned potential PET-MAD proposed the forms. Each defect is in its lowest held charge, and a group such as OH is whole unless a note says otherwise. A layer's band edges are calculated apart, in the same functional on a k-mesh, and lined up by the potential at its inner atoms. They are the bulk material's, and lack a thin layer's confinement, though a monolayer's are those of the lone sheet. A crystal's have r²SCAN's shift from spin–orbit coupling, which nothing else has, and a glass's lie in the tails of its bands. Against 10 measured activation energies of H₂'s reaction with dangling bonds and of the H's loss, with zero-point terms, HSE06 was 0.35 eV off on average (16% of their size). That missed our marks, but beat predicting no change between like cases. The others' mean misses were: HISS 0.36 eV (17%), r²SCAN 0.39 eV (18%). At the Si and Ge of a channel, its barriers counted from H₂ in the gas were on average 0.33 eV too low (21%), and its energies to free an H atom 0.48 eV too high (18%). Some of the measured barriers count from H₂ dissolved in the oxide, which could move that first error by 0.1 eV (6%) either way. Those are all in Si, SiGe, SiC or SiO₂, and no other material's, passivant's or step's energy was checked. r²SCAN's anharmonic X–H stretches were on average 2.6% from 12 measured ones, some of them on free surfaces. That failed our check, as it did no better between like cases than predicting no change. Against 10 measured levels of dangling bonds at Si and SiC under SiO₂, HSE06 was 0.58 eV off on average (28% of the gap). That failed our check, as it did no better between like cases than predicting no change. On Si its +1/0 levels were on average 0.31 eV too low (28%), and its 0/−1 levels 0.13 eV too high (12%). On SiC those of a C adatom over a second-layer C, which may not be the measured centre, were 2.01 eV too high (62%). On the hollow site, which was tried afterwards, its +1/0 level was 0.43 eV too low (13%), and its 0/−1 level 0.92 eV too high (28%). Against 46 measured levels of main-group defects in bulk crystals, placed in the middle of such stacks' channels, HSE06 gave a value for 43, and was 0.13 eV off on average (7% of the gap). That missed our marks, but beat predicting no change between like cases. Against 24 measured levels of transition metals placed likewise, HSE06 was 0.18 eV off on average (13% of the gap). That passed our check. Against 9 measured levels in insulators, which are less surely assigned, HSE06 gave a value for 7, and was 0.54 eV off on average (8% of the insulator's calculated gap), mostly too low. That missed our marks, but beat predicting no change between like cases. Against 36 measured valence offsets at insulators, HSE06 was 0.73 eV off on average (36% of their size), mostly too low. That missed our marks, but beat predicting no change between like cases. HSE06's isotropic hyperfine couplings were a median of 22% from 9 measured ones. That missed our marks, but beat predicting no change between like cases. For Si₃N₄ on the polar faces of Al₀.₂₅Ga₀.₇₅N, the HSE06 barrier for holes from Al₀.₂₅Ga₀.₇₅N into amorphous Si₃N₄, at its (0001) face, is 0.83 eV (19% of the latter layer's calculated gap) under one laboratory's measurement. For Si₃N₄ on the polar faces of Al₀.₂₅Ga₀.₇₅N, the HSE06 barrier for electrons from Al₀.₂₅Ga₀.₇₅N into amorphous Si₃N₄, at its (0001) face, is 0.70 eV (94%) over one laboratory's measurement. At the nitride's K centre (a dangling bond on Si with three N behind it), HSE06 had the neutral's spin on that Si, as measured, at 6 of 6 sites, and the measured negative U at 2 of 6 sites (with no value at 1). The mean of its two levels was 1.22 eV too low (27% of the gap). This is no independent check. "}], "members": [{"member": "0%: a dangling bond on N, backed by two Si and one Ga, with GaN", "note": "At mid-gap HSE06 has the charge −1 when bare, and −1 with the passivant. The stack was built round an H atom at this site, so a larger passivant may have less room than one that was there as the insulator grew. In HSE06's charge −1 the passivant has left the defect's own atoms, and bonds to Si203 and Si229. In HSE06's charge −2 the passivant has left the defect's own atoms, and bonds to Si203 and Si229. With the passivant: In HSE06's charge −1 and −2 every held start rebonded, so that the defect left the site at which it was made, or spread into the glass. A level to a charge that stayed includes that rearrangement, which needn't be undone when the carrier returns. With the passivant: In r²SCAN charge 0 lies 1.94 eV lower, by its relaxation alone, once the defect has moved to a site nearby, which isn't counted here.", "HSE06": 1.91, "HISS": 1.95, "r²SCAN": 2.29}, {"member": "25%: a dangling bond on N, backed by two Si and one Al, with Al₀.₂₅Ga₀.₇₅N", "note": "At mid-gap HSE06 has the charge −1 when bare, and −1 with the passivant. The stack was built round an H atom at this site, so a larger passivant may have less room than one that was there as the insulator grew. In HSE06's charge −1 the passivant has left the defect's own atoms, and bonds to Si203 and Si229. In HSE06's charge −2 the passivant has left the defect's own atoms, and bonds to Ga137 and Al144. With the passivant: In HSE06's charge −1 and −2 every held start rebonded, so that the defect left the site at which it was made, or spread into the glass. A level to a charge that stayed includes that rearrangement, which needn't be undone when the carrier returns. With the passivant: In r²SCAN charge 0 lies 0.71 eV lower, by its relaxation alone, once the defect has moved to a site nearby, which isn't counted here. With the passivant: In charge −1 the atoms ended in different forms in HSE06 and r²SCAN, so part of their difference is one of structure. With the passivant: In HSE06's charge −2 one of the stack's own H atoms has left its bond (Ga137–H160), which makes another defect. Its energy and levels include that reaction.", "HSE06": 1.89, "HISS": 1.93, "r²SCAN": 2.37}], "agreement": {"margin": 0.05, "all methods": {"on_each_member's_sign": {"agree": 2, "disagree": 0}, "on_each_pair's_order": {"agree": 0, "disagree": 0, "too_close_to_tell": 1}}, "HISS against HSE06": {"on_each_member's_sign": {"agree": 2, "disagree": 0}, "on_each_pair's_order": {"agree": 0, "disagree": 0, "too_close_to_tell": 1}, "mean_difference": 0.04, "mean_absolute_difference_as_percent_of_the_mean_size": 2.1, "mean_absolute_difference_in_changes_between_members_as_percent_of_their_mean_size": null}, "r²SCAN against HSE06": {"on_each_member's_sign": {"agree": 2, "disagree": 0}, "on_each_pair's_order": {"agree": 0, "disagree": 0, "too_close_to_tell": 1}, "mean_difference": 0.43, "mean_absolute_difference_as_percent_of_the_mean_size": 22.6, "mean_absolute_difference_in_changes_between_members_as_percent_of_their_mean_size": null}}}, {"quantity": "the energy that passivation takes up, in eV, with atoms exchanged with their elements and the Fermi level at mid-gap in the material that each member names", "methods_and_checks": [{"for": ["0%: a dangling bond on N, backed by two Si and one Ga, with GaN"], "about": "Plane-wave PAW DFT, with waves that fade out about a cutoff of 510 eV and end at 561, the one k-point (¼, ¼, ¼) and 0.01 eV of Gaussian smearing. The meta-GGA r²SCAN and the screened hybrid HSE06 each relaxed all the atoms, at a fixed lattice. The learned potential PET-MAD proposed the forms. Each defect is in its lowest held charge, and a group such as OH is whole unless a note says otherwise. A layer's band edges are calculated apart, in the same functional on a k-mesh, and lined up by the potential at its inner atoms. They are the bulk material's, and lack a thin layer's confinement, though a monolayer's are those of the lone sheet. A crystal's have r²SCAN's shift from spin–orbit coupling, which nothing else has, and a glass's lie in the tails of its bands. Against 10 measured activation energies of H₂'s reaction with dangling bonds and of the H's loss, with zero-point terms, HSE06 was 0.35 eV off on average (16% of their size). That missed our marks, but beat predicting no change between like cases. The others' mean misses were: HISS 0.36 eV (17%), r²SCAN 0.39 eV (18%). At the Si and Ge of a channel, its barriers counted from H₂ in the gas were on average 0.33 eV too low (21%), and its energies to free an H atom 0.48 eV too high (18%). Some of the measured barriers count from H₂ dissolved in the oxide, which could move that first error by 0.1 eV (6%) either way. Those are all in Si, SiGe, SiC or SiO₂, and no other material's, passivant's or step's energy was checked. r²SCAN's anharmonic X–H stretches were on average 2.6% from 12 measured ones, some of them on free surfaces. That failed our check, as it did no better between like cases than predicting no change. Against 10 measured levels of dangling bonds at Si and SiC under SiO₂, HSE06 was 0.58 eV off on average (28% of the gap). That failed our check, as it did no better between like cases than predicting no change. On Si its +1/0 levels were on average 0.31 eV too low (28%), and its 0/−1 levels 0.13 eV too high (12%). On SiC those of a C adatom over a second-layer C, which may not be the measured centre, were 2.01 eV too high (62%). On the hollow site, which was tried afterwards, its +1/0 level was 0.43 eV too low (13%), and its 0/−1 level 0.92 eV too high (28%). Against 46 measured levels of main-group defects in bulk crystals, placed in the middle of such stacks' channels, HSE06 gave a value for 43, and was 0.13 eV off on average (7% of the gap). That missed our marks, but beat predicting no change between like cases. Against 24 measured levels of transition metals placed likewise, HSE06 was 0.18 eV off on average (13% of the gap). That passed our check. Against 9 measured levels in insulators, which are less surely assigned, HSE06 gave a value for 7, and was 0.54 eV off on average (8% of the insulator's calculated gap), mostly too low. That missed our marks, but beat predicting no change between like cases. Against 36 measured valence offsets at insulators, HSE06 was 0.73 eV off on average (36% of their size), mostly too low. That missed our marks, but beat predicting no change between like cases. HSE06's isotropic hyperfine couplings were a median of 22% from 9 measured ones. That missed our marks, but beat predicting no change between like cases. For Si₃N₄ on the polar faces of GaN, the HSE06 barrier for holes from amorphous Si₃N₄ into GaN, at its (0001) face, is 0.10 eV (23%) over the median of 4 laboratories' measurements, which span 1.6 eV. For Si₃N₄ on the polar faces of GaN, the HSE06 barrier for holes from GaN into amorphous Si₃N₄, at its (000-1) face, is 0.51 eV (11% of the latter layer's calculated gap) under the median of 2 laboratories' measurements. At the nitride's K centre (a dangling bond on Si with three N behind it), HSE06 had the neutral's spin on that Si, as measured, at 6 of 6 sites, and the measured negative U at 2 of 6 sites (with no value at 1). The mean of its two levels was 1.22 eV too low (27% of the gap). This is no independent check. "}, {"for": ["25%: a dangling bond on N, backed by two Si and one Al, with Al₀.₂₅Ga₀.₇₅N"], "about": "Plane-wave PAW DFT, with waves that fade out about a cutoff of 510 eV and end at 561, the one k-point (¼, ¼, ¼) and 0.01 eV of Gaussian smearing. The meta-GGA r²SCAN and the screened hybrid HSE06 each relaxed all the atoms, at a fixed lattice. The learned potential PET-MAD proposed the forms. Each defect is in its lowest held charge, and a group such as OH is whole unless a note says otherwise. A layer's band edges are calculated apart, in the same functional on a k-mesh, and lined up by the potential at its inner atoms. They are the bulk material's, and lack a thin layer's confinement, though a monolayer's are those of the lone sheet. A crystal's have r²SCAN's shift from spin–orbit coupling, which nothing else has, and a glass's lie in the tails of its bands. Against 10 measured activation energies of H₂'s reaction with dangling bonds and of the H's loss, with zero-point terms, HSE06 was 0.35 eV off on average (16% of their size). That missed our marks, but beat predicting no change between like cases. The others' mean misses were: HISS 0.36 eV (17%), r²SCAN 0.39 eV (18%). At the Si and Ge of a channel, its barriers counted from H₂ in the gas were on average 0.33 eV too low (21%), and its energies to free an H atom 0.48 eV too high (18%). Some of the measured barriers count from H₂ dissolved in the oxide, which could move that first error by 0.1 eV (6%) either way. Those are all in Si, SiGe, SiC or SiO₂, and no other material's, passivant's or step's energy was checked. r²SCAN's anharmonic X–H stretches were on average 2.6% from 12 measured ones, some of them on free surfaces. That failed our check, as it did no better between like cases than predicting no change. Against 10 measured levels of dangling bonds at Si and SiC under SiO₂, HSE06 was 0.58 eV off on average (28% of the gap). That failed our check, as it did no better between like cases than predicting no change. On Si its +1/0 levels were on average 0.31 eV too low (28%), and its 0/−1 levels 0.13 eV too high (12%). On SiC those of a C adatom over a second-layer C, which may not be the measured centre, were 2.01 eV too high (62%). On the hollow site, which was tried afterwards, its +1/0 level was 0.43 eV too low (13%), and its 0/−1 level 0.92 eV too high (28%). Against 46 measured levels of main-group defects in bulk crystals, placed in the middle of such stacks' channels, HSE06 gave a value for 43, and was 0.13 eV off on average (7% of the gap). That missed our marks, but beat predicting no change between like cases. Against 24 measured levels of transition metals placed likewise, HSE06 was 0.18 eV off on average (13% of the gap). That passed our check. Against 9 measured levels in insulators, which are less surely assigned, HSE06 gave a value for 7, and was 0.54 eV off on average (8% of the insulator's calculated gap), mostly too low. That missed our marks, but beat predicting no change between like cases. Against 36 measured valence offsets at insulators, HSE06 was 0.73 eV off on average (36% of their size), mostly too low. That missed our marks, but beat predicting no change between like cases. HSE06's isotropic hyperfine couplings were a median of 22% from 9 measured ones. That missed our marks, but beat predicting no change between like cases. For Si₃N₄ on the polar faces of Al₀.₂₅Ga₀.₇₅N, the HSE06 barrier for holes from Al₀.₂₅Ga₀.₇₅N into amorphous Si₃N₄, at its (0001) face, is 0.83 eV (19% of the latter layer's calculated gap) under one laboratory's measurement. For Si₃N₄ on the polar faces of Al₀.₂₅Ga₀.₇₅N, the HSE06 barrier for electrons from Al₀.₂₅Ga₀.₇₅N into amorphous Si₃N₄, at its (0001) face, is 0.70 eV (94%) over one laboratory's measurement. At the nitride's K centre (a dangling bond on Si with three N behind it), HSE06 had the neutral's spin on that Si, as measured, at 6 of 6 sites, and the measured negative U at 2 of 6 sites (with no value at 1). The mean of its two levels was 1.22 eV too low (27% of the gap). This is no independent check. "}], "members": [{"member": "0%: a dangling bond on N, backed by two Si and one Ga, with GaN", "note": "At mid-gap HSE06 has the charge −1 when bare, and −1 with the passivant. The stack was built round an H atom at this site, so a larger passivant may have less room than one that was there as the insulator grew. In HSE06's charge −1 the passivant has left the defect's own atoms, and bonds to Si203 and Si229. In HSE06's charge −2 the passivant has left the defect's own atoms, and bonds to Si203 and Si229. With the passivant: In HSE06's charge −1 and −2 every held start rebonded, so that the defect left the site at which it was made, or spread into the glass. A level to a charge that stayed includes that rearrangement, which needn't be undone when the carrier returns. With the passivant: In r²SCAN charge 0 lies 1.94 eV lower, by its relaxation alone, once the defect has moved to a site nearby, which isn't counted here.", "HSE06": -1.14, "HISS": -1.3, "r²SCAN": -1.43}, {"member": "25%: a dangling bond on N, backed by two Si and one Al, with Al₀.₂₅Ga₀.₇₅N", "note": "At mid-gap HSE06 has the charge −1 when bare, and −1 with the passivant. The stack was built round an H atom at this site, so a larger passivant may have less room than one that was there as the insulator grew. In HSE06's charge −1 the passivant has left the defect's own atoms, and bonds to Si203 and Si229. In HSE06's charge −2 the passivant has left the defect's own atoms, and bonds to Ga137 and Al144. With the passivant: In HSE06's charge −1 and −2 every held start rebonded, so that the defect left the site at which it was made, or spread into the glass. A level to a charge that stayed includes that rearrangement, which needn't be undone when the carrier returns. With the passivant: In r²SCAN charge 0 lies 0.71 eV lower, by its relaxation alone, once the defect has moved to a site nearby, which isn't counted here. With the passivant: In charge −1 the atoms ended in different forms in HSE06 and r²SCAN, so part of their difference is one of structure. With the passivant: In HSE06's charge −2 one of the stack's own H atoms has left its bond (Ga137–H160), which makes another defect. Its energy and levels include that reaction.", "HSE06": -1.12, "HISS": -1.28, "r²SCAN": -1.52}], "agreement": {"margin": 0.05, "all methods": {"on_each_member's_sign": {"agree": 2, "disagree": 0}, "on_each_pair's_order": {"agree": 0, "disagree": 0, "too_close_to_tell": 1}}, "HISS against HSE06": {"on_each_member's_sign": {"agree": 2, "disagree": 0}, "on_each_pair's_order": {"agree": 0, "disagree": 0, "too_close_to_tell": 1}, "mean_difference": -0.16, "mean_absolute_difference_as_percent_of_the_mean_size": 14.2, "mean_absolute_difference_in_changes_between_members_as_percent_of_their_mean_size": null}, "r²SCAN against HSE06": {"on_each_member's_sign": {"agree": 2, "disagree": 0}, "on_each_pair's_order": {"agree": 0, "disagree": 0, "too_close_to_tell": 1}, "mean_difference": -0.345, "mean_absolute_difference_as_percent_of_the_mean_size": 30.5, "mean_absolute_difference_in_changes_between_members_as_percent_of_their_mean_size": null}}}, {"quantity": "the level 0/−1 with the passivant, in eV over the valence edge of the material that each member names", "methods_and_checks": [{"for": ["0%: a dangling bond on N, backed by two Si and one Ga, with GaN"], "about": "Plane-wave PAW DFT, with waves that fade out about a cutoff of 510 eV and end at 561, the one k-point (¼, ¼, ¼) and 0.01 eV of Gaussian smearing. The meta-GGA r²SCAN and the screened hybrid HSE06 each relaxed all the atoms, at a fixed lattice. The learned potential PET-MAD proposed the forms. Each defect is in its lowest held charge, and a group such as OH is whole unless a note says otherwise. A layer's band edges are calculated apart, in the same functional on a k-mesh, and lined up by the potential at its inner atoms. They are the bulk material's, and lack a thin layer's confinement, though a monolayer's are those of the lone sheet. A crystal's have r²SCAN's shift from spin–orbit coupling, which nothing else has, and a glass's lie in the tails of its bands. Against 10 measured activation energies of H₂'s reaction with dangling bonds and of the H's loss, with zero-point terms, HSE06 was 0.35 eV off on average (16% of their size). That missed our marks, but beat predicting no change between like cases. The others' mean misses were: HISS 0.36 eV (17%), r²SCAN 0.39 eV (18%). At the Si and Ge of a channel, its barriers counted from H₂ in the gas were on average 0.33 eV too low (21%), and its energies to free an H atom 0.48 eV too high (18%). Some of the measured barriers count from H₂ dissolved in the oxide, which could move that first error by 0.1 eV (6%) either way. Those are all in Si, SiGe, SiC or SiO₂, and no other material's, passivant's or step's energy was checked. r²SCAN's anharmonic X–H stretches were on average 2.6% from 12 measured ones, some of them on free surfaces. That failed our check, as it did no better between like cases than predicting no change. Against 10 measured levels of dangling bonds at Si and SiC under SiO₂, HSE06 was 0.58 eV off on average (28% of the gap). That failed our check, as it did no better between like cases than predicting no change. On Si its +1/0 levels were on average 0.31 eV too low (28%), and its 0/−1 levels 0.13 eV too high (12%). On SiC those of a C adatom over a second-layer C, which may not be the measured centre, were 2.01 eV too high (62%). On the hollow site, which was tried afterwards, its +1/0 level was 0.43 eV too low (13%), and its 0/−1 level 0.92 eV too high (28%). Against 46 measured levels of main-group defects in bulk crystals, placed in the middle of such stacks' channels, HSE06 gave a value for 43, and was 0.13 eV off on average (7% of the gap). That missed our marks, but beat predicting no change between like cases. Against 24 measured levels of transition metals placed likewise, HSE06 was 0.18 eV off on average (13% of the gap). That passed our check. Against 9 measured levels in insulators, which are less surely assigned, HSE06 gave a value for 7, and was 0.54 eV off on average (8% of the insulator's calculated gap), mostly too low. That missed our marks, but beat predicting no change between like cases. Against 36 measured valence offsets at insulators, HSE06 was 0.73 eV off on average (36% of their size), mostly too low. That missed our marks, but beat predicting no change between like cases. HSE06's isotropic hyperfine couplings were a median of 22% from 9 measured ones. That missed our marks, but beat predicting no change between like cases. For Si₃N₄ on the polar faces of GaN, the HSE06 barrier for holes from amorphous Si₃N₄ into GaN, at its (0001) face, is 0.10 eV (23%) over the median of 4 laboratories' measurements, which span 1.6 eV. For Si₃N₄ on the polar faces of GaN, the HSE06 barrier for holes from GaN into amorphous Si₃N₄, at its (000-1) face, is 0.51 eV (11% of the latter layer's calculated gap) under the median of 2 laboratories' measurements. At the nitride's K centre (a dangling bond on Si with three N behind it), HSE06 had the neutral's spin on that Si, as measured, at 6 of 6 sites, and the measured negative U at 2 of 6 sites (with no value at 1). The mean of its two levels was 1.22 eV too low (27% of the gap). This is no independent check. "}, {"for": ["25%: a dangling bond on N, backed by two Si and one Al, with Al₀.₂₅Ga₀.₇₅N"], "about": "Plane-wave PAW DFT, with waves that fade out about a cutoff of 510 eV and end at 561, the one k-point (¼, ¼, ¼) and 0.01 eV of Gaussian smearing. The meta-GGA r²SCAN and the screened hybrid HSE06 each relaxed all the atoms, at a fixed lattice. The learned potential PET-MAD proposed the forms. Each defect is in its lowest held charge, and a group such as OH is whole unless a note says otherwise. A layer's band edges are calculated apart, in the same functional on a k-mesh, and lined up by the potential at its inner atoms. They are the bulk material's, and lack a thin layer's confinement, though a monolayer's are those of the lone sheet. A crystal's have r²SCAN's shift from spin–orbit coupling, which nothing else has, and a glass's lie in the tails of its bands. Against 10 measured activation energies of H₂'s reaction with dangling bonds and of the H's loss, with zero-point terms, HSE06 was 0.35 eV off on average (16% of their size). That missed our marks, but beat predicting no change between like cases. The others' mean misses were: HISS 0.36 eV (17%), r²SCAN 0.39 eV (18%). At the Si and Ge of a channel, its barriers counted from H₂ in the gas were on average 0.33 eV too low (21%), and its energies to free an H atom 0.48 eV too high (18%). Some of the measured barriers count from H₂ dissolved in the oxide, which could move that first error by 0.1 eV (6%) either way. Those are all in Si, SiGe, SiC or SiO₂, and no other material's, passivant's or step's energy was checked. r²SCAN's anharmonic X–H stretches were on average 2.6% from 12 measured ones, some of them on free surfaces. That failed our check, as it did no better between like cases than predicting no change. Against 10 measured levels of dangling bonds at Si and SiC under SiO₂, HSE06 was 0.58 eV off on average (28% of the gap). That failed our check, as it did no better between like cases than predicting no change. On Si its +1/0 levels were on average 0.31 eV too low (28%), and its 0/−1 levels 0.13 eV too high (12%). On SiC those of a C adatom over a second-layer C, which may not be the measured centre, were 2.01 eV too high (62%). On the hollow site, which was tried afterwards, its +1/0 level was 0.43 eV too low (13%), and its 0/−1 level 0.92 eV too high (28%). Against 46 measured levels of main-group defects in bulk crystals, placed in the middle of such stacks' channels, HSE06 gave a value for 43, and was 0.13 eV off on average (7% of the gap). That missed our marks, but beat predicting no change between like cases. Against 24 measured levels of transition metals placed likewise, HSE06 was 0.18 eV off on average (13% of the gap). That passed our check. Against 9 measured levels in insulators, which are less surely assigned, HSE06 gave a value for 7, and was 0.54 eV off on average (8% of the insulator's calculated gap), mostly too low. That missed our marks, but beat predicting no change between like cases. Against 36 measured valence offsets at insulators, HSE06 was 0.73 eV off on average (36% of their size), mostly too low. That missed our marks, but beat predicting no change between like cases. HSE06's isotropic hyperfine couplings were a median of 22% from 9 measured ones. That missed our marks, but beat predicting no change between like cases. For Si₃N₄ on the polar faces of Al₀.₂₅Ga₀.₇₅N, the HSE06 barrier for holes from Al₀.₂₅Ga₀.₇₅N into amorphous Si₃N₄, at its (0001) face, is 0.83 eV (19% of the latter layer's calculated gap) under one laboratory's measurement. For Si₃N₄ on the polar faces of Al₀.₂₅Ga₀.₇₅N, the HSE06 barrier for electrons from Al₀.₂₅Ga₀.₇₅N into amorphous Si₃N₄, at its (0001) face, is 0.70 eV (94%) over one laboratory's measurement. At the nitride's K centre (a dangling bond on Si with three N behind it), HSE06 had the neutral's spin on that Si, as measured, at 6 of 6 sites, and the measured negative U at 2 of 6 sites (with no value at 1). The mean of its two levels was 1.22 eV too low (27% of the gap). This is no independent check. "}], "members": [{"member": "0%: a dangling bond on N, backed by two Si and one Ga, with GaN", "note": "The stack was built round an H atom at this site, so a larger passivant may have less room than one that was there as the insulator grew. In HSE06's charge −1 the passivant has left the defect's own atoms, and bonds to Si203 and Si229. In HSE06's charge −2 the passivant has left the defect's own atoms, and bonds to Si203 and Si229. With the passivant: In HSE06's charge −1 and −2 every held start rebonded, so that the defect left the site at which it was made, or spread into the glass. A level to a charge that stayed includes that rearrangement, which needn't be undone when the carrier returns. With the passivant: In r²SCAN charge 0 lies 1.94 eV lower, by its relaxation alone, once the defect has moved to a site nearby, which isn't counted here.", "HSE06": 0.95, "HISS": 1.31, "TASK": 0.19, "r²SCAN": 0.21}, {"member": "25%: a dangling bond on N, backed by two Si and one Al, with Al₀.₂₅Ga₀.₇₅N", "note": "The stack was built round an H atom at this site, so a larger passivant may have less room than one that was there as the insulator grew. In HSE06's charge −1 the passivant has left the defect's own atoms, and bonds to Si203 and Si229. In HSE06's charge −2 the passivant has left the defect's own atoms, and bonds to Ga137 and Al144. With the passivant: In HSE06's charge −1 and −2 every held start rebonded, so that the defect left the site at which it was made, or spread into the glass. A level to a charge that stayed includes that rearrangement, which needn't be undone when the carrier returns. With the passivant: In r²SCAN charge 0 lies 0.71 eV lower, by its relaxation alone, once the defect has moved to a site nearby, which isn't counted here. With the passivant: In charge −1 the atoms ended in different forms in HSE06 and r²SCAN, so part of their difference is one of structure. With the passivant: In HSE06's charge −2 one of the stack's own H atoms has left its bond (Ga137–H160), which makes another defect. Its energy and levels include that reaction.", "HSE06": 1.07, "HISS": 1.46, "TASK": 0.33, "r²SCAN": 0.26}], "agreement": {"margin": 0.05, "HISS against HSE06": {"on_each_member's_sign": {"agree": 2, "disagree": 0}, "on_each_pair's_order": {"agree": 1, "disagree": 0}, "mean_difference": 0.375, "mean_absolute_difference_as_percent_of_the_mean_size": 37.1, "mean_absolute_difference_in_changes_between_members_as_percent_of_their_mean_size": 25.0}, "TASK against HSE06": {"on_each_member's_sign": {"agree": 2, "disagree": 0}, "on_each_pair's_order": {"agree": 1, "disagree": 0}, "mean_difference": -0.75, "mean_absolute_difference_as_percent_of_the_mean_size": 74.3, "mean_absolute_difference_in_changes_between_members_as_percent_of_their_mean_size": 16.7}, "r²SCAN against HSE06": {"on_each_member's_sign": {"agree": 2, "disagree": 0}, "on_each_pair's_order": {"agree": 0, "disagree": 0, "too_close_to_tell": 1}, "mean_difference": -0.775, "mean_absolute_difference_as_percent_of_the_mean_size": 76.7, "mean_absolute_difference_in_changes_between_members_as_percent_of_their_mean_size": 58.3}}}, {"quantity": "the level −1/−2 with the passivant, in eV over the valence edge of the material that each member names", "methods_and_checks": [{"for": ["0%: a dangling bond on N, backed by two Si and one Ga, with GaN"], "about": "Plane-wave PAW DFT, with waves that fade out about a cutoff of 510 eV and end at 561, the one k-point (¼, ¼, ¼) and 0.01 eV of Gaussian smearing. The meta-GGA r²SCAN and the screened hybrid HSE06 each relaxed all the atoms, at a fixed lattice. The learned potential PET-MAD proposed the forms. Each defect is in its lowest held charge, and a group such as OH is whole unless a note says otherwise. A layer's band edges are calculated apart, in the same functional on a k-mesh, and lined up by the potential at its inner atoms. They are the bulk material's, and lack a thin layer's confinement, though a monolayer's are those of the lone sheet. A crystal's have r²SCAN's shift from spin–orbit coupling, which nothing else has, and a glass's lie in the tails of its bands. Against 10 measured activation energies of H₂'s reaction with dangling bonds and of the H's loss, with zero-point terms, HSE06 was 0.35 eV off on average (16% of their size). That missed our marks, but beat predicting no change between like cases. The others' mean misses were: HISS 0.36 eV (17%), r²SCAN 0.39 eV (18%). At the Si and Ge of a channel, its barriers counted from H₂ in the gas were on average 0.33 eV too low (21%), and its energies to free an H atom 0.48 eV too high (18%). Some of the measured barriers count from H₂ dissolved in the oxide, which could move that first error by 0.1 eV (6%) either way. Those are all in Si, SiGe, SiC or SiO₂, and no other material's, passivant's or step's energy was checked. r²SCAN's anharmonic X–H stretches were on average 2.6% from 12 measured ones, some of them on free surfaces. That failed our check, as it did no better between like cases than predicting no change. Against 10 measured levels of dangling bonds at Si and SiC under SiO₂, HSE06 was 0.58 eV off on average (28% of the gap). That failed our check, as it did no better between like cases than predicting no change. On Si its +1/0 levels were on average 0.31 eV too low (28%), and its 0/−1 levels 0.13 eV too high (12%). On SiC those of a C adatom over a second-layer C, which may not be the measured centre, were 2.01 eV too high (62%). On the hollow site, which was tried afterwards, its +1/0 level was 0.43 eV too low (13%), and its 0/−1 level 0.92 eV too high (28%). Against 46 measured levels of main-group defects in bulk crystals, placed in the middle of such stacks' channels, HSE06 gave a value for 43, and was 0.13 eV off on average (7% of the gap). That missed our marks, but beat predicting no change between like cases. Against 24 measured levels of transition metals placed likewise, HSE06 was 0.18 eV off on average (13% of the gap). That passed our check. Against 9 measured levels in insulators, which are less surely assigned, HSE06 gave a value for 7, and was 0.54 eV off on average (8% of the insulator's calculated gap), mostly too low. That missed our marks, but beat predicting no change between like cases. Against 36 measured valence offsets at insulators, HSE06 was 0.73 eV off on average (36% of their size), mostly too low. That missed our marks, but beat predicting no change between like cases. HSE06's isotropic hyperfine couplings were a median of 22% from 9 measured ones. That missed our marks, but beat predicting no change between like cases. For Si₃N₄ on the polar faces of GaN, the HSE06 barrier for holes from amorphous Si₃N₄ into GaN, at its (0001) face, is 0.10 eV (23%) over the median of 4 laboratories' measurements, which span 1.6 eV. For Si₃N₄ on the polar faces of GaN, the HSE06 barrier for holes from GaN into amorphous Si₃N₄, at its (000-1) face, is 0.51 eV (11% of the latter layer's calculated gap) under the median of 2 laboratories' measurements. At the nitride's K centre (a dangling bond on Si with three N behind it), HSE06 had the neutral's spin on that Si, as measured, at 6 of 6 sites, and the measured negative U at 2 of 6 sites (with no value at 1). The mean of its two levels was 1.22 eV too low (27% of the gap). This is no independent check. "}, {"for": ["25%: a dangling bond on N, backed by two Si and one Al, with Al₀.₂₅Ga₀.₇₅N"], "about": "Plane-wave PAW DFT, with waves that fade out about a cutoff of 510 eV and end at 561, the one k-point (¼, ¼, ¼) and 0.01 eV of Gaussian smearing. The meta-GGA r²SCAN and the screened hybrid HSE06 each relaxed all the atoms, at a fixed lattice. The learned potential PET-MAD proposed the forms. Each defect is in its lowest held charge, and a group such as OH is whole unless a note says otherwise. A layer's band edges are calculated apart, in the same functional on a k-mesh, and lined up by the potential at its inner atoms. They are the bulk material's, and lack a thin layer's confinement, though a monolayer's are those of the lone sheet. A crystal's have r²SCAN's shift from spin–orbit coupling, which nothing else has, and a glass's lie in the tails of its bands. Against 10 measured activation energies of H₂'s reaction with dangling bonds and of the H's loss, with zero-point terms, HSE06 was 0.35 eV off on average (16% of their size). That missed our marks, but beat predicting no change between like cases. The others' mean misses were: HISS 0.36 eV (17%), r²SCAN 0.39 eV (18%). At the Si and Ge of a channel, its barriers counted from H₂ in the gas were on average 0.33 eV too low (21%), and its energies to free an H atom 0.48 eV too high (18%). Some of the measured barriers count from H₂ dissolved in the oxide, which could move that first error by 0.1 eV (6%) either way. Those are all in Si, SiGe, SiC or SiO₂, and no other material's, passivant's or step's energy was checked. r²SCAN's anharmonic X–H stretches were on average 2.6% from 12 measured ones, some of them on free surfaces. That failed our check, as it did no better between like cases than predicting no change. Against 10 measured levels of dangling bonds at Si and SiC under SiO₂, HSE06 was 0.58 eV off on average (28% of the gap). That failed our check, as it did no better between like cases than predicting no change. On Si its +1/0 levels were on average 0.31 eV too low (28%), and its 0/−1 levels 0.13 eV too high (12%). On SiC those of a C adatom over a second-layer C, which may not be the measured centre, were 2.01 eV too high (62%). On the hollow site, which was tried afterwards, its +1/0 level was 0.43 eV too low (13%), and its 0/−1 level 0.92 eV too high (28%). Against 46 measured levels of main-group defects in bulk crystals, placed in the middle of such stacks' channels, HSE06 gave a value for 43, and was 0.13 eV off on average (7% of the gap). That missed our marks, but beat predicting no change between like cases. Against 24 measured levels of transition metals placed likewise, HSE06 was 0.18 eV off on average (13% of the gap). That passed our check. Against 9 measured levels in insulators, which are less surely assigned, HSE06 gave a value for 7, and was 0.54 eV off on average (8% of the insulator's calculated gap), mostly too low. That missed our marks, but beat predicting no change between like cases. Against 36 measured valence offsets at insulators, HSE06 was 0.73 eV off on average (36% of their size), mostly too low. That missed our marks, but beat predicting no change between like cases. HSE06's isotropic hyperfine couplings were a median of 22% from 9 measured ones. That missed our marks, but beat predicting no change between like cases. For Si₃N₄ on the polar faces of Al₀.₂₅Ga₀.₇₅N, the HSE06 barrier for holes from Al₀.₂₅Ga₀.₇₅N into amorphous Si₃N₄, at its (0001) face, is 0.83 eV (19% of the latter layer's calculated gap) under one laboratory's measurement. For Si₃N₄ on the polar faces of Al₀.₂₅Ga₀.₇₅N, the HSE06 barrier for electrons from Al₀.₂₅Ga₀.₇₅N into amorphous Si₃N₄, at its (0001) face, is 0.70 eV (94%) over one laboratory's measurement. At the nitride's K centre (a dangling bond on Si with three N behind it), HSE06 had the neutral's spin on that Si, as measured, at 6 of 6 sites, and the measured negative U at 2 of 6 sites (with no value at 1). The mean of its two levels was 1.22 eV too low (27% of the gap). This is no independent check. "}], "members": [{"member": "0%: a dangling bond on N, backed by two Si and one Ga, with GaN", "note": "The stack was built round an H atom at this site, so a larger passivant may have less room than one that was there as the insulator grew. In HSE06's charge −1 the passivant has left the defect's own atoms, and bonds to Si203 and Si229. In HSE06's charge −2 the passivant has left the defect's own atoms, and bonds to Si203 and Si229. With the passivant: In HSE06's charge −1 and −2 every held start rebonded, so that the defect left the site at which it was made, or spread into the glass. A level to a charge that stayed includes that rearrangement, which needn't be undone when the carrier returns. With the passivant: In r²SCAN charge 0 lies 1.94 eV lower, by its relaxation alone, once the defect has moved to a site nearby, which isn't counted here.", "HSE06": 2.01, "HISS": 2.43, "TASK": 1.54, "r²SCAN": 1.55}, {"member": "25%: a dangling bond on N, backed by two Si and one Al, with Al₀.₂₅Ga₀.₇₅N", "note": "The stack was built round an H atom at this site, so a larger passivant may have less room than one that was there as the insulator grew. In HSE06's charge −1 the passivant has left the defect's own atoms, and bonds to Si203 and Si229. In HSE06's charge −2 the passivant has left the defect's own atoms, and bonds to Ga137 and Al144. With the passivant: In HSE06's charge −1 and −2 every held start rebonded, so that the defect left the site at which it was made, or spread into the glass. A level to a charge that stayed includes that rearrangement, which needn't be undone when the carrier returns. With the passivant: In r²SCAN charge 0 lies 0.71 eV lower, by its relaxation alone, once the defect has moved to a site nearby, which isn't counted here. With the passivant: In charge −1 the atoms ended in different forms in HSE06 and r²SCAN, so part of their difference is one of structure. With the passivant: In HSE06's charge −2 one of the stack's own H atoms has left its bond (Ga137–H160), which makes another defect. Its energy and levels include that reaction.", "HSE06": 1.89, "HISS": 2.4, "TASK": 1.27, "r²SCAN": 1.42}], "agreement": {"margin": 0.05, "HISS against HSE06": {"on_each_member's_sign": {"agree": 2, "disagree": 0}, "on_each_pair's_order": {"agree": 0, "disagree": 0, "too_close_to_tell": 1}, "mean_difference": 0.465, "mean_absolute_difference_as_percent_of_the_mean_size": 23.8, "mean_absolute_difference_in_changes_between_members_as_percent_of_their_mean_size": 75.0}, "TASK against HSE06": {"on_each_member's_sign": {"agree": 2, "disagree": 0}, "on_each_pair's_order": {"agree": 1, "disagree": 0}, "mean_difference": -0.545, "mean_absolute_difference_as_percent_of_the_mean_size": 27.9, "mean_absolute_difference_in_changes_between_members_as_percent_of_their_mean_size": 125.0}, "r²SCAN against HSE06": {"on_each_member's_sign": {"agree": 2, "disagree": 0}, "on_each_pair's_order": {"agree": 1, "disagree": 0}, "mean_difference": -0.465, "mean_absolute_difference_as_percent_of_the_mean_size": 23.8, "mean_absolute_difference_in_changes_between_members_as_percent_of_their_mean_size": 8.3}}}]}